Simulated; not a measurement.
{"formula": "C15H11Br2N3Zn", "space_group": "C2/c", "property": "band gap", "method": {"name": "HSE06, without phonons or spin–orbit coupling, but for the values that name the coupling", "program": "dft", "known_error": ""}, "notes": ["Coordinates of k are in the reciprocal axes of the conventional cell."], "structure": {"cell": {"a": 16.802, "b": 9.272, "c": 11.391, "beta": 127.37}, "sites": [["Zn", "4e", 0, 0.2416, 0.25], ["C", "4e", 0, 0.7212, 0.25], ["C", "8f", 0.0495, 0.0539, 0.7101], ["C", "8f", 0.0499, 0.2041, 0.7065], ["C", "8f", 0.1017, 0.0405, 0.1721], ["C", "8f", 0.1349, 0.2763, 0.1497], ["C", "8f", 0.158, 0.0117, 0.629], ["C", "8f", 0.1934, 0.2327, 0.1077], ["C", "8f", 0.2054, 0.0863, 0.0979], ["N", "4e", 0, 0.0165, 0.25], ["N", "8f", 0.0909, 0.1826, 0.1819], ["H", "4e", 0, 0.6044, 0.25], ["H", "8f", 0.0869, 0.2619, 0.6693], ["H", "8f", 0.1218, 0.3897, 0.1561], ["H", "8f", 0.164, 0.1264, 0.6174], ["H", "8f", 0.2272, 0.3137, 0.0822], ["H", "8f", 0.2508, 0.0464, 0.0665], ["Br", "8f", 0.1234, 0.3822, 0.4665]], "relaxed_in": "r²SCAN+rVV10", "starting_structure": "a measured one from the Crystallography Open Database"}, "values": {"band_gap_eV": 3.62, "gap_type": "indirect", "valence_top_at": "zone-boundary point k = (0.5, 0.5, 0)", "conduction_bottom_at": "zone-boundary point k = (1, 0, 0)", "least_direct_gap_eV": 3.67, "least_direct_gap_at": "zone-boundary point k = (1, 0, 0)", "band_gap_with_spin_orbit_eV": 3.57}, "ground_state": {"method": "r²SCAN+rVV10", "program": "dft", "energy_above_hull_meV_per_atom": 194, "band_gap_eV": 2.74, "magnetic_order": "none"}, "notes_on_the_results": {"notes": ["The gap with spin–orbit coupling is HSE06's, less the 0.05 eV that the coupling takes from the gap in r²SCAN on this structure.", "The remaining notes are on the crystal's structure and ground state.", "Its volume ends 5% smaller than in the measured structure from which it began. The calculation leaves out thermal and zero-point expansion."]}, "run_times": {"this_property": ["HSE06 single point with band energies (64 atoms, 16 k-points, bands at 5 k-points): 64 s on 32 vCPUs (Intel Xeon).", "r²SCAN single point, 2 runs (64 atoms): 13 s (16 k-points) and 33 s (60 k-points) on 16 vCPUs (Intel Xeon).", "r²SCAN single point with band energies, 3 runs (64 atoms, 16 k-points): from 16 s (bands at 11 k-points) to 38 s (bands at 58 k-points) on 16 vCPUs (Intel Xeon), summing to 89 s.", "r²SCAN+SOC single point with band energies (64 atoms, 16 k-points, with a search for the band edges over many further k-points): 44 s on 16 vCPUs (Intel Xeon).", "Together these used 82 vCPU-minutes.", "Of these, the runs added for a study of the band edges with spin–orbit coupling (methods run: r²SCAN, r²SCAN+SOC) used 48 vCPU-minutes.", "A calculation may also rest on runs that weren't added for it."]}}